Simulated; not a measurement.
{"step": "IrH(PF3)3* → IrH(PF3)2* + PF3*", "face": "IrSi(011)", "about": "Part of a network of reactions for the thermal atomic layer deposition of IrSi on itself. The slab was cut from the crystal at rev-vdW-DF2's lattice (a = 5.556, b = 3.295, c = 6.265 Å), and is 7.4 Å thick, with its lowest 50% of atoms held and Si outermost. In rev-vdW-DF2 it had the lowest surface energy, by only 1 to 3%, of 38 endings of 9 low-index faces that aren't polar, each in its smallest cell, at chemical potentials midway between those of the film's equilibria with its two neighbouring solids. In rev-vdW-DF2's tests of this slab with Cl, CO and an adatom, a finer k-mesh than the energies' moved an energy of adsorption by up to 0.03 eV (1.6%), and more held layers by 0.07 eV (4.1%), where the percentages are of those energies' mean size.", "method": "Plane-wave PAW DFT in our DFT code. rev-vdW-DF2 made the structures and vibrations, from starts that learned potentials proposed, and r²SCAN+rVV10, optB88-vdW and RPBE are single points on those structures. optB88-vdW is close kin to rev-vdW-DF2, so their agreement shows little, and RPBE has no dispersion, so it binds large fragments too weakly. A star marks what is adsorbed. Each fragment is alone in its cell on a clean face, where a film that grows is crowded and rough. Energies are electronic, with no zero-point energy unless they say so. The slab is Ir48Si48, with its lowest 48 atoms held, in a cell of 1.57 nm² by 25 Å, with a dipole correction. Its k-mesh is 2×2 shifted for structures and 2×2 shifted for energies, which are extrapolated from a Gaussian smearing of 0.2 eV. Each energy had a search for lower electronic states. rev-vdW-DF2's also tested for a magnet, and the other methods have spin only where it found one. Wavenumbers are with the slab held still, so by the reduced mass the stretch of a bond to one of its atoms is too low, by up to about half where that atom is much the lighter. Reactants and products are each at their lowest found, and apart, from runs that aren't among those timed here. Atoms count as bonded within 1.22 times the sum of their covalent radii plus 0.1 Å, and hollows of different stacking aren't told apart.", "search": "The learned potential PET-MAD began 18 scans and 40 guesses with the bonds half made, and refined the lowest, which it also tried at 24 other places. Another learned potential climbed from 32 copies of the lowest tops. DFT tried 3 of the lowest paths, and a lower one may exist. Moves between sites and conformers are taken to be faster than the step. One calculator jumped between all these structures, which is the likely cause of any warning on its trajectory's energy.", "known_errors": ["Against 15 barriers of small molecules on Ru, Rh, Ir and NiAl, derived from measurements (three are those of functionals that match molecular beams, one of them RPBE), the mean absolute error was 0.41 eV (46% of the mean size) in rev-vdW-DF2, 0.50 (55%) in r²SCAN+rVV10, 0.35 (39%) in optB88-vdW and 0.16 (18%) in RPBE. On average rev-vdW-DF2 put the 7 from the gas 0.56 eV (77%) too low, the 5 splittings on the surface 0.29 eV (31%) too low and the 3 recombinations 0.28 eV (22%) too high. In rev-vdW-DF2, 29 differences between them of over 0.2 eV (0.87 on average) were 58% off, and 86% had the right sign. So rev-vdW-DF2 missed our pass mark (0.2 eV and 25%, with differences under 50% off and 85% right in sign). RPBE met it. Trends between faces are barely tested. No measured case had a halogen, a precursor or a large ligand, or was on Mo or a silicide.", "In all 26 whole reactions that were checked against tabulated enthalpies (of metal halides, carbonyls and RuO₄), all four methods put the way from the gaseous precursor to the film too far uphill, by a mean 1.6 to 1.9 eV a molecule (47% to 57% of the mean size). Their spread doesn't show this error, and how it's shared among the steps is unknown.", "A random 162 steps were searched again on PET-MAD alone, about three times as hard and from another seed. In rev-vdW-DF2 its top was over 0.1 eV lower (about 14% of a typical barrier) in 24, and that much higher in 11. Only 10 of the lower ones were converged saddles that lead to the products, and those were at most 0.5 eV lower.", "As a test of the program alone, VASP made r²SCAN+rVV10 single points on the same structures for 1099 steps of smaller fragments without spin. Its barriers differed from our DFT code's by a mean 0.004 eV (0.6% of their mean size), and by at most 0.03."], "outcome": "The top is a saddle that was converged on DFT's forces, with a negative curvature along its mode. DFT relaxations from its two sides gave the structures before and after it. Those could stop at 0.05 eV/Å, so either may be a shelf and no true minimum.", "top_above_the_reactants_eV": {"rev-vdW-DF2": 0.92, "r²SCAN+rVV10": 1.08, "optB88-vdW": 0.91, "RPBE": 0.82, "range": "0.26 eV, 28% of their mean size (0.17 eV without RPBE)"}, "reaction_energy_eV": {"rev-vdW-DF2": -0.85, "r²SCAN+rVV10": -1.08, "optB88-vdW": -0.73, "RPBE": -0.88, "range": "0.35 eV, 40% of their mean size (0.35 eV without RPBE)", "signs": "agree"}, "rates": {"about": "By transition-state theory, at kT/h over the highest in free energy of the top and the two sides, with no tunnelling, diffusion or count of equivalent paths. Where two fragments meet, a constant is per site, and is to be multiplied by both coverages. The adsorbate's atoms vibrate harmonically on a rigid slab, with imaginary modes and those under 50 cm⁻¹ raised to that, which understates the entropy of what is loosely bound.", "°C": [200, 300, 400], "forward": {"rev-vdW-DF2_zero_point_change_to_the_top_eV": -0.03, "rev-vdW-DF2_prefactor_over_the_top_at_300_°C_per_s": "3.0e+13", "log10_rate_constant_per_s": {"rev-vdW-DF2": [4.0, 5.7, 6.9], "r²SCAN+rVV10": [2.2, 4.2, 5.6], "optB88-vdW": [4.0, 5.7, 6.9], "RPBE": [5.0, 6.5, 7.6], "range": [2.8, 2.3, 2.0], "range_without_RPBE": [1.8, 1.5, 1.3]}}, "backward": {"rev-vdW-DF2_zero_point_change_to_the_top_eV": -0.05, "rev-vdW-DF2_prefactor_over_the_top_at_300_°C_per_s": "5.6e+13", "log10_rate_constant_per_s": {"rev-vdW-DF2": [-4.7, -1.4, 0.9], "r²SCAN+rVV10": [-8.9, -4.9, -2.0], "optB88-vdW": [-3.3, -0.3, 1.8], "RPBE": [-3.9, -0.8, 1.4], "range": [5.6, 4.6, 3.8], "range_without_RPBE": [5.6, 4.6, 3.8]}}}, "in_rev-vdW-DF2": {"apart": {"IrH(PF3)3*": "Ir to 2 Ir and 2 Si; H to 1 Ir", "IrH(PF3)2*": "Ir to 2 Ir and 2 Si; H to 1 Si", "PF3*": "P to 1 Ir"}, "along_the_path": {"before": {"eV_against_the_top_on_the_structures_mesh": -0.77, "parting_Ir1–P7_Å": 2.24, "bonded": "Ir to 1 Ir and 2 Si; H to 1 Ir"}, "top": {"eV_against_the_top_on_the_structures_mesh": 0.0, "parting_Ir1–P7_Å": 3.04, "bonded": "Ir to 2 Ir and 2 Si; H to 1 Ir"}, "after": {"eV_against_the_top_on_the_structures_mesh": -0.3, "parting_Ir1–P7_Å": 4.82, "bonded": "Ir to 2 Ir and 2 Si; H to 1 Ir"}}, "at_the_top": {"bonds_to_the_slab_Å": {"Ir1–Si(s)": [2.42, 2.52], "Ir1–Ir(s)": [2.8, 3.07], "H14–Ir(s)": [1.74]}, "own_bonds_Å": {"Ir1–P3": 2.21, "F2–P3": 1.57, "P3–F4": 1.57, "P3–F5": 1.57, "F6–P7": 1.59, "P7–F8": 1.59, "P7–F9": 1.6, "Ir1–P11": 2.19, "F10–P11": 1.57, "P11–F12": 1.57, "P11–F13": 1.57, "Ir1–H14": 1.89}, "bader_charge_e": -0.42, "bader_charges_e": {"Ir1": -0.48, "F2": -0.79, "P3": 2.48, "F4": -0.8, "F5": -0.79, "F6": -0.8, "P7": 2.36, "F8": -0.79, "F9": -0.79, "F10": -0.8, "P11": 2.49, "F12": -0.79, "F13": -0.8}, "work_function_eV": {"clean": 4.95, "with_it": 5.04}, "d_band_centre_of_the_bonded_atoms_when_clean_eV": -2.11, "largest_move_of_a_slab_atom_Å": 0.28, "wavenumbers_cm-1": "76i 13 22 27 31 36 41 41 52 59 67 72 80 92 110 190 199 211 217 238 260 312 326 342 350 356 370 444 488 498 516 767 786 791 810 824 835 844 854 862 884 1515", "structure_Å": "Ir1 0.00 0.00 1.72; F2 0.87 2.51 3.62; P3 -0.37 1.71 3.08; F4 -1.26 2.92 2.61; F5 -1.08 1.43 4.45; F6 -1.28 -3.15 3.12; P7 -2.02 -1.74 3.17; F8 -1.72 -1.42 4.69; F9 -3.50 -2.31 3.36; F10 3.11 -0.23 2.58; P11 1.70 -0.86 2.81; F12 1.67 -0.80 4.38; F13 2.09 -2.38 2.65; H14 -1.57 0.68 0.90; Ir(s) 1.44 -0.63 -0.91; Ir(s) -1.27 0.26 -0.76; Si(s) 0.88 1.51 0.05; Si(s) -0.43 -1.88 0.10"}}, "run_times": ["a search for a fragment's poses with the learned potential PET-MAD (110 atoms): 1,429 s on 16 vCPUs (Intel Xeon).", "a search for a step's saddles with the learned potential PET-MAD (110 atoms): 1,902 s on 16 vCPUs (AMD EPYC).", "rev-vdW-DF2 search for a saddle and its ends in our DFT code, with the learned potential PET-MAD choosing the steps, 2 runs (110 atoms): 878 to 883 s each on 16 vCPUs (AMD EPYC).", "rev-vdW-DF2 relaxation of a slab in our DFT code (96 atoms): 55 s on 16 vCPUs (AMD EPYC).", "rev-vdW-DF2 single point on a slab in our DFT code, with a search for lower electronic states, 3 runs (96 to 110 atoms): 29 to 285 s each on 16 vCPUs (AMD EPYC).", "r²SCAN+rVV10 single point on a slab in our DFT code, with a search for lower electronic states, 2 runs (96 to 110 atoms): 116 to 179 s each on 16 vCPUs (AMD EPYC).", "optB88-vdW single point on a slab in our DFT code, with a search for lower electronic states, 2 runs (96 to 110 atoms): 31 to 151 s each on 16 vCPUs (AMD EPYC, Intel Xeon).", "RPBE single point on a slab in our DFT code, with a search for lower electronic states, 2 runs (96 to 110 atoms): 21 to 28 s each on 16 vCPUs (AMD EPYC).", "searches for saddles and their ends with a learned potential, and not DFT (110 atoms): 12 s on one shared H100.", "rev-vdW-DF2 force constants of an adsorbate by finite differences in our DFT code, 3 runs (110 atoms): 685 to 4,240 s each on 16 vCPUs (AMD EPYC, Intel Xeon)."]}